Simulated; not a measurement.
{"formula": "Y3ScSi2C", "space_group": "Immm", "property": "band gap", "method": {"name": "HSE06, without phonons or spin–orbit coupling", "program": "dft", "known_error": "In our tests HSE06 closed several narrow gaps, of up to 0.3 eV, and an optical one of 0.75 eV. A zero can also be false where the real crystal has a lower symmetry."}, "values": {"band_gap_eV": 0.0}, "structure": {"cell": {"a": 4.426, "b": 4.627, "c": 15.106}, "sites": [["Y", "2a", 0, 0, 0], ["Y", "4j", 0.5, 0, 0.333], ["Sc", "2c", 0.5, 0.5, 0], ["Si", "4j", 0.5, 0, 0.1358], ["C", "2d", 0.5, 0, 0.5]], "relaxed_in": "r²SCAN", "starting_structure": "a calculated one from the Alexandria database"}, "ground_state": {"method": "r²SCAN", "program": "dft", "energy_above_hull_meV_per_atom": 44, "band_gap_eV": 0.0, "magnetic_order": "none"}, "notes_on_the_results": {"notes": ["The valence and conduction bands overlap, by at least 0.25 eV."]}, "run_times": {"this_property": ["HSE06 single point with band energies (7 atoms, 144 k-points, bands at 7 k-points): 24 s on 16 vCPUs (AMD EPYC)."]}}